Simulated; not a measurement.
{"formula": "K2Mg3Br8", "space_group": "C2/m", "property": "band gap", "method": {"name": "HSE06, without phonons or spin–orbit coupling, but for the values that name the coupling", "program": "dft"}, "notes": ["HSE06's band edges were sought on its k-mesh, at points where the ground state's bands lie at or near their edges, and where its own levels pointed to a narrower gap. So a place that symmetry doesn't fix is usually taken from those bands, and is only rough.", "Coordinates of k are in the reciprocal axes of the conventional cell."], "structure": {"cell": {"a": 15.626, "b": 7.876, "c": 6.827, "beta": 107.53}, "sites": [["K", "4i", 0.2606, 0, 0.8329], ["Mg", "2a", 0, 0, 0], ["Mg", "4h", 0, 0.2609, 0.5], ["Br", "4i", 0.0997, 0, 0.3997], ["Br", "4i", 0.392, 0, 0.5548], ["Br", "8j", 0.0978, 0.2363, 0.893]], "relaxed_in": "r²SCAN+rVV10", "starting_structure": "a calculated one from the Alexandria database"}, "values": {"band_gap_eV": 5.27, "gap_type": "indirect", "valence_top_at": "near k = (0.61, 0.49, −0.28)", "conduction_bottom_at": "Γ", "least_direct_gap_eV": 5.33, "least_direct_gap_at": "Γ", "band_gap_with_spin_orbit_eV": 5.18}, "ground_state": {"method": "r²SCAN+rVV10", "program": "dft", "energy_above_hull_meV_per_atom": 32, "band_gap_eV": 4.69, "magnetic_order": "none"}, "notes_on_the_results": {"notes": ["The gap with spin–orbit coupling is HSE06's, less the 0.09 eV that the coupling takes from the gap in r²SCAN on this structure."], "on_the_method": {"known_error": "In our tests on ten ionic halides to which it gave 4 to 6 eV, HSE06 was 1.1 to 2.6 eV narrower than the measured band gap."}}, "run_times": {"this_property": ["HSE06 single point with band energies (13 atoms, 16 k-points, bands at 6 k-points): 9 s on 16 vCPUs (AMD EPYC).", "r²SCAN single point (13 atoms, 30 k-points): 15 s on 4 vCPUs (Intel Xeon).", "r²SCAN single point (13 atoms, 120 k-points): 3 s on 16 vCPUs (AMD EPYC).", "r²SCAN single point with band energies, 2 runs (13 atoms, 30 k-points): 8 s (bands at 44 k-points) and 13 s (bands at 79 k-points) on 16 vCPUs (Intel Xeon).", "r²SCAN single point with band energies (13 atoms, 30 k-points, bands at 15 k-points): 12 s on 4 vCPUs (Intel Xeon).", "r²SCAN+SOC single point with band energies (13 atoms, 30 k-points, with a search for the band edges over many further k-points): 8 s on 16 vCPUs (AMD EPYC).", "Together these used 13 vCPU-minutes.", "Of these, the runs added for a study of the band edges with spin–orbit coupling (methods run: r²SCAN, r²SCAN+SOC) used 10 vCPU-minutes.", "A calculation may also rest on runs that weren't added for it."]}}